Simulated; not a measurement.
{"formula": "Ti5O8", "space_group": "P1", "property": "orbital make-up of the electronic states", "method": {"name": "r²SCAN+U (U = 1.4 eV on Ti), with Löwdin's projections of the states", "program": "our DFT code", "known_error": "In our tests on eleven compounds of Cr to Ni, VASP's U, which acts on other orbitals than our DFT code's, gave the d states 1 to 9 points more of the valence edge, in one made the lowest empty state another band's, and moved the d states' centre up by up to 0.4 eV and the anion's p down by up to 0.6 in the five where those were compared, while another choice of orbitals often changes a share by 10 to 60% of itself."}, "notes": ["Our DFT code projects the states on free atoms' orbitals, made orthogonal by Löwdin's method, and our own script averages over energy, so counts and shares are approximate.", "A shell's centre is the mean energy of the middle 80% of its filled states, over all its element's atoms, and its marks are the means around their 10% and 90% points. Its count includes its share of the bonds, so a formally empty shell has one too.", "What a shell has below the lowest energy that is counted, as in the 2s bands of N, O and F, is left out, so its count can be short.", "Energies are from the valence-band top, and states are counted down to −12 eV. A shell may have gaps between its marks, so its centre is a mean and needn't be a level. Weight in a distant band can pull a mark far out, and the centre too.", "The U lowers the filled states of the shell that it acts on and raises the empty ones, so these figures depend on its size.", "The shares of the highest filled and the lowest empty state are means over any states that are degenerate with them. Those within 0.3 eV can differ, since a flatter band nearby can outweigh that state.", "The rest of the states lies in shells that aren't named, such as most elements' outer s, or in no orbital, as between the atoms. Most metals' empty p shells aren't projected on, so their neighbours' counts and shares take in part of that weight.", "The remaining notes are on the crystal's structure and ground state.", "r²SCAN+U can choose the wrong magnetic order, or give one to a crystal that really has none.", "A U can give moments to a compound with one d electron that really has none, as it does the metal SrVO₃, and VO₂, whose ions really pair."], "caution": "The crystal's structure or ground state is in some doubt; see the notes after the results.", "structure": {"cell": {"a": 5.59, "b": 9.075, "c": 9.072, "alpha": 68.39, "beta": 85.14, "gamma": 85.25}, "sites": [["Ti", "1a", 0, 0, 0], ["Ti", "1a", 0.0031, 0.2543, 0.2472], ["Ti", "1a", 0.0106, 0.7543, 0.7553], ["Ti", "1a", 0.0938, 0.1703, 0.6344], ["Ti", "1a", 0.0868, 0.8998, 0.405], ["Ti", "1a", 0.0962, 0.6464, 0.1613], ["Ti", "1a", 0.1022, 0.408, 0.8853], ["Ti", "1a", 0.5054, 0.2485, 0.7482], ["Ti", "1a", 0.5005, 0.7516, 0.251], ["Ti", "1a", 0.5008, 0.0134, 0.4935], ["Ti", "1a", 0.5001, 0.5033, 0.0054], ["Ti", "1a", 0.5867, 0.9074, 0.891], ["Ti", "1a", 0.5969, 0.1571, 0.1457], ["Ti", "1a", 0.6083, 0.4223, 0.4002], ["Ti", "1a", 0.6163, 0.6433, 0.6455], ["O", "1a", 0.1546, 0.3452, 0.7178], ["O", "1a", 0.1404, 0.8629, 0.2047], ["O", "1a", 0.1508, 0.9565, 0.5911], ["O", "1a", 0.1493, 0.4538, 0.0951], ["O", "1a", 0.288, 0.0493, 0.8402], ["O", "1a", 0.3097, 0.1089, 0.2886], ["O", "1a", 0.3085, 0.6049, 0.7992], ["O", "1a", 0.3302, 0.5402, 0.3358], ["O", "1a", 0.4342, 0.7143, 0.0454], ["O", "1a", 0.4488, 0.806, 0.4423], ["O", "1a", 0.4568, 0.2097, 0.5361], ["O", "1a", 0.4456, 0.3044, 0.9468], ["O", "1a", 0.6234, 0.4586, 0.5954], ["O", "1a", 0.6432, 0.8583, 0.7001], ["O", "1a", 0.6435, 0.9553, 0.0918], ["O", "1a", 0.6512, 0.3639, 0.1986], ["O", "1a", 0.7935, 0.6101, 0.2799], ["O", "1a", 0.8117, 0.0409, 0.3444], ["O", "1a", 0.8007, 0.1105, 0.7969], ["O", "1a", 0.8122, 0.5449, 0.8497], ["O", "1a", 0.9513, 0.7265, 0.5476], ["O", "1a", 0.934, 0.2831, 0.4443], ["O", "1a", 0.9479, 0.7981, 0.9466], ["O", "1a", 0.9525, 0.2139, 0.0418]], "relaxed_in": "r²SCAN+U (U = 1.4 eV on Ti)", "starting_structure": "a calculated one from the Materials Project"}, "values": {"filled_shells": {"Ti 3d": {"electrons_per_atom": 2.1, "centre_eV": -4.09, "lower_mark_eV": -6.9, "upper_mark_eV": -0.3}, "O 2p": {"electrons_per_atom": 5.0, "centre_eV": -5.28, "lower_mark_eV": -7.0, "upper_mark_eV": -3.7}}, "shares_within_0.3_eV_of_the_valence_band_top_percent": {"Ti 3d": 85, "O 2p": 13, "the rest": 2}, "shares_within_0.3_eV_of_the_conduction_band_bottom_percent": {"Ti 3d": 90, "O 2p": 8, "the rest": 2}, "shares_of_the_highest_filled_state_percent": {"Ti 3d": 83, "O 2p": 15, "the rest": 2}, "shares_of_the_lowest_empty_state_percent": {"Ti 3d": 93, "O 2p": 5, "the rest": 2}, "other_spins_edge_below_the_valence_band_top_eV": 0.22, "other_spins_edge_above_the_conduction_band_bottom_eV": 0.12, "top_and_bottom_have_opposite_spins": false}, "ground_state": {"method": "r²SCAN+U", "program": "our DFT code", "energy_above_hull_meV_per_atom": 30, "magnetic_order": "ferrimagnetic", "kind_of_order_is_decided_in_this_method": false}, "notes_on_the_results": {"notes": ["The remaining notes are on the crystal's structure and ground state.", "The magnetic order is undecided, since the lowest states are too close to rank with confidence.", "The electrons with a U may settle in several states, and this is the lowest that a search found in this cell."]}, "run_times": {"this_property": ["Our DFT code, r²SCAN+U single point with density of states (39 atoms, 96 k-points, 490-point k-mesh for the density of states, spin-polarised): 16 min on 16 vCPUs (AMD EPYC)."]}}